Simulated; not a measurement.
{"formula": "LaCo2Si2", "space_group": "P4/nmm", "property": "relaxed structure and formation energy", "method": {"name": "r²SCAN", "program": "dft", "known_error": "On magnetic metals in our tests, it missed measured formation enthalpies by 0.08 eV per atom and volumes by 2% on average. Its competing phases and elements may have used any of our builds. Put on one zero, their energies agreed within 0.13 meV per atom in nine of ten, but about one magnetic run in fifty ended in another state."}, "notes": ["A learned potential took the relaxation's first steps, and DFT finished it. No distortion of lower symmetry was looked for, except any that an order of spins or orbitals brings, so the crystal may be unstable against one.", "The hull is built from a list of measured and predicted phases of these elements, in the same method. Most of those were relaxed by a learned potential and then loosely by DFT, which in a few left the potential's cell as it was.", "In our tests the cohesive energies of 22 transition metals missed by 0.4 eV per atom on average, and a compound carries its elements' errors in proportion.", "The states at the Fermi level are averaged over about 0.1 eV.", "A label such as Co1 counts that element's sites, in the structure's order.", "The formation energy is relative to double hcp La, ferromagnetic fcc Co (lower in r²SCAN than its usual form) and diamond Si.", "r²SCAN puts the magnetic metals Cr, Fe and Co too low in energy beside many of their compounds, so one that has been made can seem unstable, most of all where that element is among its competing phases. In our tests, the formation energies of CoSb, Co₂P, Zr₂Co, HfCo₂, FeGe, FeSi and Cr₃Si lay about 0.1 to 0.2 eV per atom above measured ones, but those of Pt's alloys with Cr or Fe (CrPt₃, FePt, FePt₃ and Fe₃Pt) lay about as far below."], "caution": "Some of these results are doubtful; see the notes after them.", "values": {"formation_energy_eV_per_atom": -0.559, "energy_above_hull_meV_per_atom": 94, "cohesive_energy_eV_per_atom": 5.1, "band_gap_eV": 0.0, "states_at_fermi_level_per_eV_per_atom": 0.68, "unenhanced_sommerfeld_coefficient_mJ_per_K2_per_mol_of_atoms": 1.61, "density_g_per_cm3": 6.58, "volume_Å3_per_atom": 15.79, "magnetic_order": "antiferromagnetic", "kind_of_order_is_decided_in_this_method": true, "net_moment_μB_per_formula_unit": 0.0, "dimensions_of_bonding": 3, "is_polar": false, "nearest_neighbours_Å": {"Co–Si": 2.32, "La–Co": 3.07}, "neighbours": {"La": "8 Co (4 at 3.07 and 4 at 3.21 Å), 8 Si (4 at 3.13 and 4 at 3.14 Å) and 4 La at 4.01 Å [1 more Co at 3.65 Å]", "Co1": "4 Si at 2.32 Å, 4 Co at 2.83 Å and 4 La at 3.21 Å", "Co2": "5 Si (4 at 2.36 and 1 at 2.51 Å) and 4 La at 3.07 Å", "Si1": "4 Co at 2.36 Å, 4 Si at 2.83 Å and 4 La at 3.14 Å", "Si2": "5 Co (4 at 2.32 and 1 at 2.51 Å) and 4 La at 3.13 Å [1 more La at 3.67 Å]"}, "lowest_mixture_of_other_formulas": [{"formula": "LaCo3Si2", "space_group": "Imma", "share_of_atoms": 0.6, "formation_energy_eV_per_atom": -0.507, "structure_is_by_analogy": true}, {"formula": "LaCoSi2", "space_group": "R-3m", "share_of_atoms": 0.4, "formation_energy_eV_per_atom": -0.705, "structure_is_from": "Alexandria"}], "energy_above_that_mixture_meV_per_atom": 27}, "measured": ["Measured on LaCo2Si2 (I4/mmm): volume 16.27 Å³/atom (diffraction)."], "structure": {"origin_choice": 2, "cell": {"a": 4.008, "c": 9.828}, "sites": [["La", "2c", 0.25, 0.25, 0.2547], ["Co", "2a", 0.75, 0.25, 0], ["Co", "2c", 0.25, 0.25, 0.626], ["Si", "2b", 0.75, 0.25, 0.5], ["Si", "2c", 0.25, 0.25, 0.8811]], "relaxed_in": "r²SCAN", "before_relaxation": {"source": "a calculated one from the Alexandria database", "space_group": "P4/nmm", "origin_choice": 2, "cell": {"a": 4.032, "c": 9.772}, "sites": [["La", "2c", 0.25, 0.25, 0.2545], ["Co", "2a", 0.75, 0.25, 0], ["Co", "2c", 0.25, 0.25, 0.6263], ["Si", "2b", 0.75, 0.25, 0.5], ["Si", "2c", 0.25, 0.25, 0.8779]]}}, "notes_on_the_results": {"notes": ["The crystal lies 94 meV per atom above another structure of this formula, a measured one (COD 1521864) in space group I4/mmm. That structure has a formation energy of −0.653 eV per atom and 16.2 Å³ per atom, and is listed with 5 atoms in its primitive cell. On its own mesh of k-points, that structure's gap is zero in r²SCAN.", "DFT often gives a metal weak moments that the real one lacks, so this one's may not be real.", "In its magnetic order, a distortion strains the crystal by up to 0.6%, which is averaged out in the structure that is given."]}, "run_times": {"relaxation_and_ground_state": ["The learned potential PET-OMat, first guess at the structure, which DFT may not use (10 atoms): 9 s on 4 vCPUs (AMD EPYC).", "r²SCAN single point, 10 runs: from 9 s (10 atoms, 196 k-points, light settings) to 2.1 min (20 atoms, 98 k-points, spin-polarised, light settings) on 4 vCPUs (Intel Xeon), summing to 5.8 min.", "r²SCAN single point, 11 runs: from 7 s (10 atoms, 576 k-points, spin-polarised) to 78 s (20 atoms, 280 k-points, spin-polarised) on 16 vCPUs, summing to 6.0 min.", "r²SCAN relaxation, 8 runs (spin-polarised): from 9 s (10 atoms, 256 k-points, 5 steps) to 1.9 min (40 atoms, 64 k-points, 6 steps) on 16 vCPUs, summing to 4.8 min.", "r²SCAN single point with band energies (20 atoms, 280 k-points, bands at 143 k-points, spin-polarised): 48 s on 16 vCPUs (AMD EPYC).", "Together these used 3.5 vCPU-hours."]}}